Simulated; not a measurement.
{"formula": "Y4GeO8", "space_group": "Pnma", "property": "point defect", "of": {"defect": "Ge on Y's site", "site": ["Y", "8d", 0.0975, 0.0067, 0.531]}, "method": {"name": "HSE06 supercell at one k-point, with the atoms held where r²SCAN left them after a search in PBEsol, and corrected for its size", "program": "VASP 6.6.1, with our DFT code for the band gap and the permittivities, and pydefect 0.10.1 for the correction"}, "notes": ["Only the nearest neighbours are listed, so longer bonds may be left out.", "The remaining notes are on the crystal's structure and ground state.", "The gap in r²SCAN is typically 20 to 30% too narrow, by our tests."], "caution": "Some of these results are doubtful; see the notes after them.", "values": {"host_band_gap_eV": 5.0, "stable_charges": [1, -1], "transition_levels": [{"charges": "+1/-1", "above_valence_band_eV": 3.01, "below_conduction_band_eV": 2.0}]}, "structure": {"cell": {"a": 18.201, "b": 7.098, "c": 5.438}, "sites": [["Y", "4c", 0.0202, 0.25, 0.0251], ["Y", "4c", 0.2157, 0.25, 0.0289], ["Y", "8d", 0.0975, 0.0067, 0.531], ["Ge", "4c", 0.3205, 0.25, 0.491], ["O", "4c", 0.1215, 0.25, 0.2767], ["O", "4c", 0.1214, 0.25, 0.7764], ["O", "4c", 0.3356, 0.25, 0.8132], ["O", "4c", 0.4016, 0.25, 0.3114], ["O", "8d", 0.0095, 0.5258, 0.2575], ["O", "8d", 0.2261, 0.5557, 0.8645]], "relaxed_in": "r²SCAN", "starting_structure": "a guess, made by putting other elements into another crystal's structure, and relaxing or resizing it with learned potentials"}, "ground_state": {"method": "r²SCAN", "program": "our DFT code", "energy_above_hull_meV_per_atom": 0, "magnetic_order": "none"}, "notes_on_the_results": {"notes": ["Charges from +1 to −1 were calculated, in a supercell of 104 atoms whose images lie 8.9 Å apart. There, at one mean-value k-point, away from Γ, VASP relaxed 13 defect structures with PBEsol, and then, with r²SCAN, the best at each charge that the defect held. A relaxation stops, often at its first step in the second functional, once it is predicted to gain under 4 meV more in the first or 8 meV in the second, and that gain is counted. One that runs out of steps may have up to 50 meV left. The size correction (after Kumagai and Oba) uses a static permittivity of 11.3 to 15.3 by axis. Of three sites it is on the one that is lowest at a charge of +1, by 0.41 and 1.33 eV in PBEsol. Its other charges were started only there, and on another site its levels may differ.", "VASP then ran HSE06 on three of the defect's structures and on the perfect cell, with the atoms held. Those are the states that were stable in r²SCAN or might become so, and the hybrid hasn't tested any other charge. The valence-band top is the perfect cell's highest level, moved by r²SCAN's step from its k-point to the true top, and the gap of 5.0 eV is HSE06's by our DFT code.", "As the Fermi level rises through the gap, the defect's charge goes from +1 to −1. (+1/−1) lies 3.01 eV above the valence-band top and 2.00 eV below the conduction-band bottom. It takes more than one electron at once (negative U), and there the charge 0 lies 0.24 eV higher.", "Counting from the valence-band top, the study from r²SCAN's energies, in the same gap, has (+1/−1) at 3.01 eV.", "At a charge of +1, it has 5 O at 1.85 to 1.97 Å, where Y had 6 O at 2.20 to 2.49 Å (of which 1 O is now 3.21 Å away), and lies 0.6 Å off the site. At a charge of −1, it has 4 O at 2.05 to 2.22 Å, where Y had 6 O at 2.20 to 2.49 Å (of which 2 O are now 2.78 to 3.00 Å away).", "HSE06 often makes so wide a gap too narrow, by a few tenths of an eV or, in the widest, by over 2 eV, so levels may lie further from one edge or both than is given, and one just inside the true gap may be missed."], "on_the_method": {"known_error": "This sort of defect wasn't checked systematically, but donors' levels deeper than 0.1 eV were 0.3 eV from measured ones on average, and anion vacancies' 0.5 eV."}}, "run_times": {"this_property": ["Our DFT code, r²SCAN single point (52 atoms, 16 k-points): 28 s on 4 vCPUs (Intel Xeon).", "Our DFT code, HSE06 single point with band energies (52 atoms, 12 k-points, bands at 1 k-point): 2.0 min on 32 vCPUs (AMD EPYC).", "Our DFT code, r²SCAN single point with band energies (52 atoms, 24 k-points, bands at 4 k-points): 14 s on 16 vCPUs (AMD EPYC).", "Our DFT code, r²SCAN DFPT Γ-point phonons, permittivity and Born charges with their ground state (52 atoms, 16 k-points, further k-points of its own for the field's response): 5.3 min on 16 vCPUs (Intel Xeon).", "pydefect, finite-size charge corrections, 14 runs: 2 to 7 s each on 4 vCPUs, summing to 40 s.", "Its runs, timed or not, include those on the perfect crystal, and the semilocal search for the defect's structures."]}}